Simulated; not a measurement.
{"title": "First ligand exchange, on 4H-SiC(0001), with one OH on each top Si atom: ZnEt₂ binds at O–H and loses Et as C₂H₆", "sort": "first ligand exchange", "process": "Steps of this sort occur in a precursor's half-cycle of atomic layer deposition. These molecules and this surface are one of many combinations that were calculated for comparison, and need not be a working process.", "equation": "O–H* + ZnEt₂ → O–ZnEt* + C₂H₆", "notation": "A star marks what is bound to the surface. Et is ethyl.", "surface": "4H-SiC(0001), with one OH on each top Si atom", "molecules": ["ZnEt₂, diethylzinc (DEZ)", "C₂H₆, ethane"], "series": [{"series": "on several surfaces: ZnEt₂ binds at X–H and loses Et as C₂H₆", "what_changes": "the surface", "here": "4H-SiC(0001), with one OH on each top Si atom"}], "method": {"slab": "The slab was cut from the bulk crystal, with 4 bilayers and an H-capped back. The lowest bilayer and its H are held. The best arrangements from annealing with the learned potential PET-MAD-S were at most 0.01 eV lower in DFT. The cell has r²SCAN+rVV10's own lattice constants. The full, ordered layer is an idealised ending. It ends on a hexagonally stacked bilayer, which is one of this polytype's two sorts of terrace. For this record DFT relaxed all but the 36 held atoms of the slab's 132 (Si₄₈C₄₈H₂₄O₁₂), in a periodic cell of 10.65 by 10.65 Å at 120° (0.98 nm²) that is 27.5 Å high. Any DFT that went into making the slab beforehand, as for its lattice constants, was done in our DFT code, another plane-wave PAW code.", "dft": "Plane-wave PAW DFT in VASP 6.6.1, with a cutoff of 500 eV, the Γ point alone, Gaussian smearing of 0.01 eV and a dipole correction. Each gas is one molecule in a box, at the same cutoff. The PAW datasets are VASP's C_GW_new, H_GW, O_GW_new, Si and Zn_GW, whose projectors are applied in real space on slabs. Structures were converged on r²SCAN+rVV10's own forces, to 0.03 eV/Å unless a doubt says otherwise, by our optimiser, in which a learned potential only chooses the next point. Each energy is then a single point from a fresh start, with its total moment held at a whole number. Where a closed shell on a slab had orbitals that polarise easily, or a narrow gap, a start with opposed moments was tried too, and a triplet if that won, if the gap was narrow or, in r²SCAN+rVV10, if one atom had filled and empty levels close together. A molecule with a small gap was tried at other total moments. Other methods began from r²SCAN+rVV10's moments, and on a slab kept an open shell's total. The lowest state is given, and that search can miss a lower one. The values in HSE06-D3(BJ), rev-vdW-DF2 and RPBE are such single points on r²SCAN+rVV10's structures, and not those methods' own minima or saddles. RPBE has no dispersion term, so can put a state that dispersion binds, as it does a large adsorbed molecule, far too high. Short launches in RPBE start each run, seed its spins, and print the charges of r²SCAN+rVV10's orbitals, which they then hold still. Their energies and forces, of which VASP can warn, aren't used.", "search": "Paths were searched with the potential PET-MAD (PET-MAD-S 1.6, learned from r²SCAN without spin), with D3(BJ) added. From 12 choices of reacting atoms it relaxed 218 poses with the bonds half made, tried to climb from 32 of them to saddles, and drove the bonds from 20 other starts, and found 52 paths, repeats included. The choices were of these sorts: at an OH bonded to one Si, with that group's own hydrogen; at an OH bonded to one Si, with the proton of a neighbour, an OH bonded to one Si; at an OH bonded to one Si, with that group's own hydrogen, from a start that also touches an OH bonded to one Si. A second learned potential made 192 further searches for saddles and relaxed 200 poses of the adsorbed gas. 8 of the lowest paths were then tried in DFT. The record gives one that runs downhill from the gas if there is one, and otherwise the lowest, preferring those without side reactions. Each saddle has a negative curvature in DFT, and was followed down on both sides. A lower path, or another reaction altogether, may exist. Any barrier between the gas and the path's start wasn't searched for in DFT.", "clusters": "A value “on a cluster” is the slab's in HSE06-D3(BJ), plus the named method's less HSE06-D3(BJ)'s on C5H18O2Si2Zn, which is cut from each structure around the reacting atoms, with H on its 6 cut bonds. A gas is its own cluster. Those runs are PySCF's, all-electron and scalar-relativistic (X2C), with density fitting and no counterpoise correction. The functionals are in x2c-TZVPPall with added diffuse functions, and the VV10 and rVV10 terms are evaluated on densities that were converged without them. CCSD(T) is on restricted Hartree–Fock orbitals in x2c-TZVPPall, with a frozen core, and without the empty natural orbitals that MP2 and HSE06 hardly fill. MP2 adds those orbitals and the step to x2c-QZVPPall with diffuse functions, without extrapolating. Whatever the cluster leaves out, such as most of a molecule's binding by dispersion, stays the hybrid's. As a test of the cut, the change from r²SCAN+rVV10 to HSE06-D3(BJ) in the barrier differs by 0.01 eV between cluster and slab, or 2% of that value. In six other cases, ωB97M-V's values on a cluster lay a mean 0.07 eV (6%) from its values on the whole slab in our DFT code, mostly binding more, and 0.19 eV (25%) for one adsorption.", "zero_point_terms": "They are harmonic, from the vibrations of 17 atoms at and around the reacting bonds, with all the others held. Each is for r²SCAN+rVV10's own states, and needn't suit a method whose value is between others. None is given for a value whose free molecule isn't wholly among those atoms. DFT's are from central differences of 0.03 Å, which soften the turning of an X–H, so that a free H₂'s or HF's reads up to about 200i cm⁻¹. "}, "known_errors": ["This sort of step missed our check against measurements. Against 4 measured apparent activation energies, of silanes with silica's OH and of water with Al–CH₃, with zero-point terms added, r²SCAN+rVV10 was off by 0.27 eV on average (31% of their mean size), and too low in 2. On the same structures the error was 0.26 eV (30%) in HSE06-D3(BJ), 0.28 eV (33%) in rev-vdW-DF2, 0.48 eV (56%) in RPBE. Of 5 differences over 0.3 eV between those cases, r²SCAN+rVV10 had the right sign in 3, and was off by 0.45 eV (55%) on average. One reference was measured in supercritical CO₂, and one is our slope through two measured rates. No barrier of a metal precursor, or on a nitride, was checked. As a rough test of energies, one molecule's ligand exchanges in r²SCAN+rVV10 released this share of a whole cycle's measured heat, which includes the film's condensation: 72% for Al₂O₃. These checks, and any counts of repeated searches, are from calculations in our DFT code, another code. On our DFT code's structures for 81 cases, VASP's barriers and energies differed from that code's by a mean 0.016 eV in r²SCAN+rVV10 (1.4% of their mean size), by 0.009 eV or less in HSE06-D3(BJ) and RPBE (under 1%), and by 0.031 eV in rev-vdW-DF2 (3%). In the 38 quickest of 64 cases that were repeated whole, r²SCAN+rVV10's values differed by a median 0.013 eV (1%). But three of those searches ended with another path or site, and had values up to fourfold, or 1.5 eV, apart.", "In 97 random steps of this kind, searched with one potential, a second search with twice the tries found a path more than 0.1 eV lower, or one with no barrier, in 16, where barriers averaged 0.9 eV. Three slower ones hadn't ended, and neither search can find a mechanism that wasn't among its routes.", "In our DFT code, a finer k-mesh moved barriers and reaction energies by under 0.01 eV on average (under 1%), and by 0.17 eV at most.", "Energies are electronic ones, extrapolated to no smearing, with no zero-point, thermal or entropy terms and no spin–orbit coupling. They hold for this slab and coverage, and the slab's size wasn't varied for this case."], "reacting_bonds": {"site_and_mechanism": "at an OH bonded to one Si, with that group's own hydrogen, from a start that also touches an OH bonded to one Si", "bonds_to_form": ["H126–C135", "Zn133–O125"], "bonds_to_break": ["O125–H126", "Zn133–C135"], "pairs_that_the_search_drew_together": ["Zn133–O111"]}, "outcome": "One saddle was found on the path.", "values": [{"quantity": "barrier", "definition": "The energy of the saddle less that of the path's start.", "eV": {"r²SCAN+rVV10": 0.49, "CCSD(T) on a cluster": 0.61, "HSE06-D3(BJ)": 0.57, "rev-vdW-DF2": 0.61, "RPBE": 0.96, "ωB97M-V on a cluster": 0.66}, "agreement": "The slab's 3 methods with dispersion span 0.12 eV, or 24% of r²SCAN+rVV10's value.", "zero_point_term_to_add_eV": {"r²SCAN+rVV10": -0.12}}, {"quantity": "saddle's energy from the gas", "definition": "The energy of the saddle less that of the reactants apart. It's negative where the saddle lies below the gas's level.", "eV": {"r²SCAN+rVV10": -0.03, "CCSD(T) on a cluster": 0.04, "HSE06-D3(BJ)": 0.03, "rev-vdW-DF2": 0.19, "RPBE": 1.32, "ωB97M-V on a cluster": 0.12}, "agreement": "The slab's 3 methods with dispersion lie on both sides of zero, and span 0.22 eV. CCSD(T) on a cluster has the opposite sign to r²SCAN+rVV10. ωB97M-V on a cluster has the opposite sign to r²SCAN+rVV10."}, {"quantity": "reverse barrier", "definition": "The energy of the saddle less that of the path's end.", "eV": {"r²SCAN+rVV10": 2.04, "CCSD(T) on a cluster": 2.22, "HSE06-D3(BJ)": 2.07, "rev-vdW-DF2": 1.98, "RPBE": 2.13, "ωB97M-V on a cluster": 2.21}, "agreement": "The slab's 3 methods with dispersion span 0.09 eV, or 4% of r²SCAN+rVV10's value.", "zero_point_term_to_add_eV": {"r²SCAN+rVV10": -0.14}}, {"quantity": "largest rise", "definition": "Each method's own largest rise from one state to a later one, between the reactants and the products, among the states that it calculated. In r²SCAN+rVV10 it's from the path's start to the saddle.", "eV": {"r²SCAN+rVV10": 0.49, "CCSD(T) on a cluster": 0.61, "HSE06-D3(BJ)": 0.57, "rev-vdW-DF2": 0.61, "RPBE": 1.32, "ωB97M-V on a cluster": 0.66}, "agreement": "The slab's 3 methods with dispersion span 0.12 eV, or 24% of r²SCAN+rVV10's value.", "zero_point_term_to_add_eV": {"r²SCAN+rVV10": -0.12}}, {"quantity": "adsorption energy", "definition": "The energy of the path's start less that of the reactants apart. It's negative where the gas binds, before it reacts. Only places near the reacting sites were searched.", "eV": {"r²SCAN+rVV10": -0.52, "CCSD(T) on a cluster": -0.56, "HSE06-D3(BJ)": -0.54, "rev-vdW-DF2": -0.42, "RPBE": 0.36, "ωB97M-V on a cluster": -0.54}, "agreement": "The slab's 3 methods with dispersion agree on the sign, and span 0.12 eV, or 23% of r²SCAN+rVV10's value. RPBE, without dispersion, has the opposite sign to r²SCAN+rVV10."}, {"quantity": "reaction energy", "definition": "The energy of the products apart less that of the reactants apart. It's negative where the step releases energy. The surface after was relaxed from this path's end, and may not be in its lowest form.", "eV": {"r²SCAN+rVV10": -1.79, "CCSD(T) on a cluster": -1.91, "HSE06-D3(BJ)": -1.78, "rev-vdW-DF2": -1.56, "RPBE": -1.02, "ωB97M-V on a cluster": -1.83}, "agreement": "The slab's 3 methods with dispersion agree on the sign, and span 0.23 eV, or 13% of r²SCAN+rVV10's value. RPBE, without dispersion, has the same sign as r²SCAN+rVV10."}, {"quantity": "reaction energy before anything leaves", "definition": "The energy of the path's end less that of the reactants apart.", "eV": {"r²SCAN+rVV10": -2.07, "CCSD(T) on a cluster": -2.18, "HSE06-D3(BJ)": -2.04, "rev-vdW-DF2": -1.79, "RPBE": -0.81, "ωB97M-V on a cluster": -2.09}, "agreement": "The slab's 3 methods with dispersion agree on the sign, and span 0.28 eV, or 14% of r²SCAN+rVV10's value. RPBE, without dispersion, has the same sign as r²SCAN+rVV10."}, {"quantity": "desorption energy of what leaves", "definition": "The energy of the products apart less that of the path's end. It includes the surface's relaxation afterwards, and no barrier to it was searched for.", "eV": {"r²SCAN+rVV10": 0.28, "CCSD(T) on a cluster": 0.27, "HSE06-D3(BJ)": 0.26, "rev-vdW-DF2": 0.23, "RPBE": -0.21, "ωB97M-V on a cluster": 0.26}, "agreement": "The slab's 3 methods with dispersion agree on the sign, and span 0.05 eV, or 18% of r²SCAN+rVV10's value. RPBE, without dispersion, has the opposite sign to r²SCAN+rVV10.", "zero_point_term_to_add_eV": {"r²SCAN+rVV10": -0.02}}], "rate_constants": {"about": "log₁₀ of rates in s⁻¹ over one saddle at one site, by harmonic transition-state theory. Each takes its method's energies, and r²SCAN+rVV10's quantum vibrations of the atoms that the zero-point terms cover, with those under 50 cm⁻¹ raised to that. The spread is that of the methods with dispersion. It isn't the whole error, since tunnelling, other paths, anharmonic motion and the other atoms' entropy are left out. None is given where a barrier is too low for the theory, or from a molecule that the method binds by under 3kT. They haven't been checked against measurements, and aren't rates of growth or etching.", "tables": [{"of": "From the path's start over the saddle. The molecule can desorb instead, so this doesn't rank gases by how readily they react.", "rates": [{"celsius": 100, "log10_per_second": {"r²SCAN+rVV10": 7.2, "CCSD(T) on a cluster": 5.6, "HSE06-D3(BJ)": 6.1, "rev-vdW-DF2": 5.6, "RPBE": null, "ωB97M-V on a cluster": 4.9}, "spread_in_decades": 2.3}, {"celsius": 200, "log10_per_second": {"r²SCAN+rVV10": 8.2, "CCSD(T) on a cluster": 7.0, "HSE06-D3(BJ)": 7.4, "rev-vdW-DF2": 7.0, "RPBE": null, "ωB97M-V on a cluster": 6.4}, "spread_in_decades": 1.8}, {"celsius": 300, "log10_per_second": {"r²SCAN+rVV10": 8.9, "CCSD(T) on a cluster": 7.9, "HSE06-D3(BJ)": 8.3, "rev-vdW-DF2": 7.9, "RPBE": null, "ωB97M-V on a cluster": 7.4}, "spread_in_decades": 1.5}, {"celsius": 400, "log10_per_second": {"r²SCAN+rVV10": 9.4, "CCSD(T) on a cluster": 8.5, "HSE06-D3(BJ)": 8.8, "rev-vdW-DF2": 8.5, "RPBE": null, "ωB97M-V on a cluster": 8.1}, "spread_in_decades": 1.3}]}, {"of": "Backwards from the path's end over the saddle. The molecule can desorb instead, so this doesn't rank gases by how readily they react.", "rates": [{"celsius": 100, "log10_per_second": {"r²SCAN+rVV10": -14.1, "CCSD(T) on a cluster": -16.6, "HSE06-D3(BJ)": -14.5, "rev-vdW-DF2": -13.3, "RPBE": null, "ωB97M-V on a cluster": -16.5}, "spread_in_decades": 3.3}, {"celsius": 200, "log10_per_second": {"r²SCAN+rVV10": -8.7, "CCSD(T) on a cluster": -10.6, "HSE06-D3(BJ)": -9.0, "rev-vdW-DF2": -8.1, "RPBE": null, "ωB97M-V on a cluster": -10.6}, "spread_in_decades": 2.5}, {"celsius": 300, "log10_per_second": {"r²SCAN+rVV10": -5.2, "CCSD(T) on a cluster": -6.8, "HSE06-D3(BJ)": -5.4, "rev-vdW-DF2": -4.7, "RPBE": null, "ωB97M-V on a cluster": -6.7}, "spread_in_decades": 2.1}, {"celsius": 400, "log10_per_second": {"r²SCAN+rVV10": -2.7, "CCSD(T) on a cluster": -4.1, "HSE06-D3(BJ)": -2.9, "rev-vdW-DF2": -2.3, "RPBE": null, "ωB97M-V on a cluster": -4.0}, "spread_in_decades": 1.8}]}]}, "notes": ["A separate search over sites and conformers found no product of this equation alone that lies more than 0.05 eV below this path's.", "HSE06-D3(BJ)'s exact exchange is on VASP's coarser grid (PRECFOCK = Fast). "], "states": {"about": "All of these are r²SCAN+rVV10's, unless a key names another method. An atom's number is its place in the cell, and a bonded neighbour is any atom within about 1.3 times the sum of the covalent radii, which at a saddle can be a mere contact. Energies count from the surface before the step, with any arriving gas far away. An imaginary wavenumber is from DFT's curvature along a direction that the optimiser's model gave, so its size is roughly a lower limit. Stiff vibrations are the harmonic ones above 1300 cm⁻¹, of the atoms around the reacting bonds alone. A slab's gap and edges are those of the whole thin slab at its k-points, surface states and underside included, so they aren't the material's own. Where a molecule has no bound empty level, its LUMO is a state of its box. The dipole is the whole cell's, and is positive where its positive end is on top. Bader's charges are from VASP's smooth valence density, in basins that critic2 found, and in tests lay up to 0.23 e from those of our DFT code (about 6% of Si's, and 10% of H's). ", "in_order": [{"state": "the surface before the step", "is": "a minimum", "lengths_Å": {"O125–H126": 0.97}, "stiff_vibrations_per_cm": [3642, 3656], "bonded_neighbours_Å": {"O111": "H112 0.97, Si86 1.65", "O125": "H126 0.97, Si93 1.65", "H126": "O125 0.97"}, "bader_charges_e": {"O111": -1.47, "O125": -1.48, "H126": 0.67}, "gap_eV": {"r²SCAN+rVV10": 2.78, "HSE06-D3(BJ)": 3.39}, "band_edges_from_the_vacuum_eV": {"r²SCAN+rVV10": {"highest_filled": -5.8, "lowest_empty": -3.02}, "HSE06-D3(BJ)": {"highest_filled": -6.33, "lowest_empty": -2.94}}, "dipole_e_Å": -0.87}, {"state": "the arriving gas", "is": "a molecule of ZnC₄H₁₀", "lengths_Å": {"Zn133–C135": 1.93}, "bonded_neighbours_Å": {"Zn133": "C135 1.93, C142 1.93", "C135": "H139 1.10, H140 1.10, C134 1.53, Zn133 1.93"}, "bader_charges_e": {"Zn133": 0.74, "C135": -0.27}, "homo_lumo_gap_eV": {"r²SCAN+rVV10": 5.14, "HSE06-D3(BJ)": 5.56}}, {"state": "the path's start", "is": "a minimum", "energy_eV": -0.52, "lengths_Å": {"H126–C135": 2.56, "Zn133–O125": 3.67, "O125–H126": 0.97, "Zn133–C135": 1.94, "Zn133–O111": 3.1}, "bonded_neighbours_Å": {"O111": "H112 0.97, Si86 1.66", "O125": "H126 0.97, Si93 1.65", "H126": "O125 0.97", "Zn133": "C142 1.93, C135 1.94", "C135": "H139 1.10, H140 1.10, C134 1.54, Zn133 1.94"}, "bader_charges_e": {"O111": -1.47, "O125": -1.47, "H126": 0.66, "Zn133": 0.77, "C135": -0.26, "sum over the atoms from the gas": 0.02}, "gap_eV": {"r²SCAN+rVV10": 2.56, "HSE06-D3(BJ)": 3.16}, "dipole_e_Å": -0.88}, {"state": "the saddle", "is": "a saddle", "energy_eV": -0.03, "lengths_Å": {"H126–C135": 1.41, "Zn133–O125": 2.86, "O125–H126": 1.23, "Zn133–C135": 2.12, "Zn133–O111": 2.14}, "angles_deg": {"O125–H126–C135": 158, "Zn133–C135–H126": 65, "H126–O125–Zn133": 35, "C135–Zn133–O125": 60}, "imaginary_wavenumber_per_cm": 1002, "bonded_neighbours_Å": {"O111": "H112 0.98, Si86 1.68, Zn133 2.14", "O125": "H126 1.23, Si93 1.61", "H126": "O125 1.23", "Zn133": "C142 1.96, C135 2.12, O111 2.14", "C135": "H139 1.10, H140 1.10, C134 1.53, Zn133 2.12"}, "bader_charges_e": {"O111": -1.48, "O125": -1.49, "H126": 0.46, "Zn133": 1.0, "C135": -0.3}, "gap_eV": {"r²SCAN+rVV10": 2.42, "HSE06-D3(BJ)": 3.07}, "dipole_e_Å": -0.95}, {"state": "the path's end", "is": "a minimum", "energy_eV": -2.07, "lengths_Å": {"H126–C135": 1.1, "Zn133–O125": 1.87, "O125–H126": 2.96, "Zn133–C135": 3.56, "Zn133–O111": 2.21}, "bonded_neighbours_Å": {"O111": "H112 0.98, Si86 1.67, Zn133 2.21", "O125": "Si93 1.61, Zn133 1.87", "H126": "C135 1.10", "Zn133": "O125 1.87, O111 2.21, C142 1.93", "C135": "H140 1.09, H139 1.09, H126 1.10, C134 1.52"}, "bader_charges_e": {"O111": -1.47, "O125": -1.49, "H126": 0.0, "Zn133": 1.05, "C135": 0.06}, "gap_eV": {"r²SCAN+rVV10": 2.78, "HSE06-D3(BJ)": 3.38}, "dipole_e_Å": -0.96}, {"state": "the surface after the step", "is": "a minimum", "lengths_Å": {"Zn133–O125": 1.86, "Zn133–O111": 2.2}, "stiff_vibrations_per_cm": [1443, 3008, 3052, 3563], "bonded_neighbours_Å": {"O111": "H112 0.98, Si86 1.67, Zn133 2.20", "O125": "Si93 1.61, Zn133 1.86", "Zn133": "O125 1.86, O111 2.20, C142 1.93"}, "bader_charges_e": {"O111": -1.48, "O125": -1.49, "Zn133": 1.05}, "gap_eV": {"r²SCAN+rVV10": 2.78, "HSE06-D3(BJ)": 3.38}, "band_edges_from_the_vacuum_eV": {"r²SCAN+rVV10": {"highest_filled": -6.01, "lowest_empty": -3.24}, "HSE06-D3(BJ)": {"highest_filled": -6.54, "lowest_empty": -3.16}}, "dipole_e_Å": -0.98}, {"state": "the leaving gas", "is": "a molecule of C₂H₆", "lengths_Å": {"H126–C135": 1.09}, "bonded_neighbours_Å": {"H126": "C135 1.09", "C135": "H140 1.09, H139 1.09, H126 1.09, C134 1.52"}, "bader_charges_e": {"H126": -0.07, "C135": 0.11}, "homo_lumo_gap_eV": {"r²SCAN+rVV10": 8.33, "HSE06-D3(BJ)": 8.75}}]}, "structures": {"about": "Positions in Å of the reacting groups and the atoms that hold them, with the vacuum along +z. The slab is periodic in its plane, so two bonded atoms may be printed a cell apart. The minima and saddles are r²SCAN+rVV10's.", "the path's start": "Si86 -2.65 7.71 15.27; Si93 0.01 9.21 15.25; O111 -2.58 7.79 16.92; H112 -3.39 8.18 17.30; O125 0.15 9.15 16.90; H126 -0.65 8.89 17.38; Zn133 -1.39 7.46 19.77; C134 0.40 9.79 20.09; C135 -1.06 9.37 19.86; H136 0.50 10.87 20.18; H137 0.81 9.34 21.00; H138 1.05 9.48 19.26; H139 -1.47 9.88 18.98; H140 -1.67 9.72 20.70; C141 -3.38 5.40 19.95; C142 -1.85 5.60 19.95; H143 -3.86 5.89 19.10; H144 -3.66 4.34 19.92; H145 -3.84 5.83 20.85; H146 -1.43 5.22 20.89; H147 -1.40 4.99 19.16", "the saddle": "Si86 -2.66 7.70 15.25; Si93 0.04 9.21 15.32; O111 -2.68 7.77 16.93; H112 -3.51 8.18 17.25; O125 0.25 9.11 16.91; H126 -0.44 9.03 17.92; Zn133 -1.32 7.35 18.52; C134 0.44 9.30 20.08; C135 -0.84 9.28 19.25; H136 0.40 10.02 20.89; H137 0.65 8.32 20.52; H138 1.30 9.55 19.45; H139 -1.08 10.28 18.87; H140 -1.71 9.05 19.89; C141 -3.19 5.76 20.09; C142 -1.71 5.82 19.69; H143 -3.85 5.70 19.22; H144 -3.42 4.90 20.73; H145 -3.49 6.66 20.64; H146 -1.09 5.91 20.60; H147 -1.41 4.88 19.23", "the path's end": "Si86 -2.66 7.71 15.23; Si93 0.03 9.20 15.31; O111 -2.61 7.77 16.89; H112 -3.43 8.14 17.29; O125 0.17 9.10 16.91; H126 -1.12 10.73 19.02; Zn133 -0.79 8.05 18.12; C134 0.81 11.05 19.97; C135 -0.71 11.08 19.97; H136 1.22 11.27 20.96; H137 1.19 10.06 19.67; H138 1.22 11.79 19.28; H139 -1.08 12.10 20.14; H140 -1.13 10.44 20.75; C141 -2.85 7.61 20.09; C142 -1.34 7.45 19.87; H143 -3.43 7.00 19.40; H144 -3.15 7.32 21.11; H145 -3.17 8.65 19.95; H146 -0.78 8.00 20.64; H147 -1.05 6.40 19.99"}, "run_times": ["search for the step's paths with the learned potential PET-MAD and D3(BJ) (147 atoms): 4,690 s on 16 vCPUs (AMD EPYC).", "first guesses at the step's saddles with the learned potential PET-MAD and D3(BJ) (147 atoms): 460 s on 16 vCPUs (AMD EPYC).", "searches for saddles and their ends with a learned potential, and not DFT, 3 runs (147 atoms): 37 to 139 s each on one shared H100.", "relaxations with a learned potential, and not DFT, 2 runs (139 to 147 atoms): 19 to 47 s each on one shared H100.", "checks of the proposed structures with the learned potential PET-MAD and D3(BJ), 2 runs (147 atoms): 37 to 140 s each on 8 vCPUs (AMD EPYC).", "search for the lowest product with the learned potential PET-MAD and D3(BJ) (147 atoms): 540 s on 16 vCPUs (Intel Xeon).", "single points of a molecule or a capped cluster in HSE06-D3(BJ), ωB97M-V, r²SCAN+rVV10, in a triple-zeta basis, in PySCF, 4 runs (8 to 20 atoms): 19 to 142 s each on 8 vCPUs (AMD EPYC, Intel Xeon).", "CCSD(T) of a molecule or a capped cluster in a triple-zeta basis, with MP2 in a quadruple-zeta one, in PySCF, 3 runs (8 to 15 atoms): 15 to 282 s each on 8 vCPUs (AMD EPYC, Intel Xeon).", "single points of a molecule or a capped cluster in HSE06-D3(BJ), ωB97M-V, r²SCAN+rVV10, in a triple-zeta basis, in PySCF, 3 runs (28 atoms): 169 to 191 s each on 16 vCPUs (AMD EPYC).", "CCSD(T) of a molecule or a capped cluster in a triple-zeta basis, with MP2 in a quadruple-zeta one, in PySCF, in which at least one calculation stopped for want of memory, 3 runs (28 atoms): 81 to 105 s each on 16 vCPUs (AMD EPYC, Intel Xeon).", "CCSD(T) of a molecule or a capped cluster in a triple-zeta basis, with MP2 in a quadruple-zeta one, in PySCF, 3 runs (28 atoms): 1,759 to 2,461 s each on 32 vCPUs (AMD EPYC, Intel Xeon).", "CCSD(T) of a molecule or a capped cluster in a triple-zeta basis, with MP2 in a quadruple-zeta one, in PySCF (20 atoms): 978 s on 16 vCPUs (Intel Xeon)."]}